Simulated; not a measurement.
{"material": "amorphous Ga₀.₈Ti₀.₂O₁.₆ on 4H-SiC", "family": "amorphous insulators on GaN and silicon carbide", "design": {"channel": "4H-SiC", "host": "Ga", "guest": "Ti", "share": 0.2, "nitrogen": 0}, "what": "one periodic stack of amorphous Ga₀.₈Ti₀.₂O₁.₆ and 4H-SiC(0001), with two interfaces", "formula": "Ga32Ti8C120H24O76Si120", "method": "Quenched from the melt with the learned potential PET-MAD, and partly relaxed in r²SCAN with the channel's inner planes held. The barriers use this stack's line-up, HSE06 edges for the channel, and dielectric-dependent PBE0 edges for the vibrating glass. The channel is two mirrored halves, whose backs are capped with hydrogen and face each other across a gap.", "check_against_measurements": {"summary": "Barriers for holes were compared with 18 photoemission values from three groups, mostly of simple oxides on GaN. A change of insulator within one group's values was 0.63 eV off, against 1.03 eV for predicting no change, but among the metal oxides alone it was hardly better than predicting no change. Barriers for electrons failed the same check (1.6 eV off, no better than no change), and oxynitrides, the interface's own dipole and the other properties are unchecked.", "properties": {"barrier for holes": {"bar": "missed, with an error in a change of 0.63 eV, where 0.5 was allowed and predicting no change gives 1.03", "least_change_taken_as_resolved": "0.65 eV"}}, "failed": {"barrier for electrons": "an error in a change of 1.63 eV, against a bar of 0.50 and 1.60 for predicting no change"}}, "known_limit": "Against 12 measured cases on GaN and SiC, ten of this method's conduction edges were within about 0.8 eV, as often high as low. MgO's was about 3 eV too low, and that of an oxide of Al and Ti 1.5 eV too high. So a change in the barrier for electrons between insulators was no better than predicting none.", "caveats": ["By our own rule, a cell is partly crystallised if its cations' strongest Bragg peak is over half a perfect crystal's. Glassy ones have 0.15 to 0.4 of it, and some lie between.", "The hybrid's gaps of these glasses can miss those of real films by about 2 eV either way. Silica's is 9.9 eV against a measured 8.9 (Afanas'ev and Stesmans, 2000), and MgO's barriers on GaN are 2.3 eV for holes and 0.1 for electrons, against a measured 1.2 and 2.8 (Supardan and colleagues, 2019)."], "quench_ps": 13.8, "partly_crystallised": false, "strongest_bragg_peak_of_the_cations": 0.426, "barriers_ev": {"electrons": -0.228, "holes": 2.107}, "r2scan_gap_at_one_k_point_ev": 1.956, "largest_force_left_ev_angstrom": 0.114, "structure_from_learned_potential": {"lattice_angstrom": [[9.228, 5.328, 0.0], [-9.228, 5.328, 0.0], [0.0, 0.0, 44.544]], "sites_fractional": [["Si", 0.0024, 0.5005, 0.6144], ["Si", 0.1689, 0.834, 0.6156], ["Si", 0.0013, 0.0038, 0.6164], ["Si", 0.1673, 0.3349, 0.6156], ["Si", 0.3374, 0.6694, 0.6143], ["Si", 0.3318, 0.1651, 0.6157], ["Si", 0.5009, 0.5018, 0.6148], ["Si", 0.6703, 0.8344, 0.6139], ["Si", 0.5019, 0.9986, 0.6149], ["Si", 0.6677, 0.3343, 0.6171], ["Si", 0.8356, 0.6695, 0.6155], ["Si", 0.8369, 0.1674, 0.6154], ["C", 0.1686, 0.6684, 0.601], ["C", 0.3348, 0.0002, 0.6014], ["C", 0.1681, 0.1687, 0.6015], ["C", 0.3335, 0.5009, 0.6013], ["C", 0.5028, 0.8341, 0.6003], ["C", 0.5003, 0.3321, 0.6019], ["C", 0.6688, 0.6674, 0.6003], ["C", 0.836, 0.0016, 0.6007], ["C", 0.6686, 0.1681, 0.6024], ["C", 0.8343, 0.5003, 0.6018], ["C", 0.0032, 0.8365, 0.6023], ["C", 0.0014, 0.3341, 0.6008], ["Si", 0.1668, 0.6671, 0.5586], ["Si", 0.3334, 0.0001, 0.5588], ["Si", 0.1668, 0.167, 0.559], ["Si", 0.3331, 0.4999, 0.5588], ["Si", 0.5004, 0.8334, 0.5583], ["Si", 0.5001, 0.3328, 0.5592], ["Si", 0.6671, 0.6667, 0.5585], ["Si", 0.834, 0.0004, 0.5586], ["Si", 0.667, 0.1673, 0.5593], ["Si", 0.8329, 0.4997, 0.5591], ["Si", 0.0005, 0.834, 0.5593], ["Si", 0.0001, 0.3332, 0.5586], ["C", 0.1667, 0.5, 0.5447], ["C", 0.3333, 0.8333, 0.5447], ["C", 0.1667, 1.0, 0.5447], ["C", 0.3333, 0.3333, 0.5447], ["C", 0.5, 0.6667, 0.5447], ["C", 0.5, 0.1667, 0.5447], ["C", 0.6667, 0.5, 0.5447], ["C", 0.8333, 0.8333, 0.5447], ["C", 0.6667, 1.0, 0.5447], ["C", 0.8333, 0.3333, 0.5447], ["C", 0.0, 0.6667, 0.5447], ["C", 0.0, 0.1667, 0.5447], ["Si", 0.1667, 0.5, 0.5022], ["Si", 0.3333, 0.8333, 0.5022], ["Si", 0.1667, 1.0, 0.5022], ["Si", 0.3333, 0.3333, 0.5022], ["Si", 0.5, 0.6667, 0.5022], ["Si", 0.5, 0.1667, 0.5022], ["Si", 0.6667, 0.5, 0.5022], ["Si", 0.8333, 0.8333, 0.5022], ["Si", 0.6667, 1.0, 0.5022], ["Si", 0.8333, 0.3333, 0.5022], ["Si", 0.0, 0.6667, 0.5022], ["Si", 0.0, 0.1667, 0.5022], ["C", 0.1667, 0.6667, 0.488], ["C", 0.3333, 0.0, 0.488], ["C", 0.1667, 0.1667, 0.488], ["C", 0.3333, 0.5, 0.488], ["C", 0.5, 0.8333, 0.488], ["C", 0.5, 0.3333, 0.488], ["C", 0.6667, 0.6667, 0.488], ["C", 0.8333, 0.0, 0.488], ["C", 0.6667, 0.1667, 0.488], ["C", 0.8333, 0.5, 0.488], ["C", 0.0, 0.8333, 0.488], ["C", 0.0, 0.3333, 0.488], ["Si", 0.1667, 0.6667, 0.4456], ["Si", 0.3333, 0.0, 0.4456], ["Si", 0.1667, 0.1667, 0.4456], ["Si", 0.3333, 0.5, 0.4456], ["Si", 0.5, 0.8333, 0.4456], ["Si", 0.5, 0.3333, 0.4456], ["Si", 0.6667, 0.6667, 0.4456], ["Si", 0.8333, 0.0, 0.4456], ["Si", 0.6667, 0.1667, 0.4456], ["Si", 0.8333, 0.5, 0.4456], ["Si", 0.0, 0.8333, 0.4456], ["Si", 0.0, 0.3333, 0.4456], ["C", 1.0, 0.5, 0.4316], ["C", 0.1667, 0.8333, 0.4316], ["C", 0.0, 0.0, 0.4316], ["C", 0.1667, 0.3333, 0.4316], ["C", 0.3333, 0.6667, 0.4316], ["C", 0.3333, 0.1667, 0.4316], ["C", 0.5, 0.5, 0.4316], ["C", 0.6667, 0.8333, 0.4316], ["C", 0.5, 1.0, 0.4316], ["C", 0.6667, 0.3333, 0.4316], ["C", 0.8333, 0.6667, 0.4316], ["C", 0.8333, 0.1667, 0.4316], ["Si", 1.0, 0.5, 0.3891], ["Si", 0.1667, 0.8333, 0.3891], ["Si", 0.0, 0.0, 0.3891], ["Si", 0.1667, 0.3333, 0.3891], ["Si", 0.3333, 0.6667, 0.3891], ["Si", 0.3333, 0.1667, 0.3891], ["Si", 0.5, 0.5, 0.3891], ["Si", 0.6667, 0.8333, 0.3891], ["Si", 0.5, 1.0, 0.3891], ["Si", 0.6667, 0.3333, 0.3891], ["Si", 0.8333, 0.6667, 0.3891], ["Si", 0.8333, 0.1667, 0.3891], ["C", 0.1667, 0.6667, 0.375], ["C", 0.3333, 0.0, 0.375], ["C", 0.1667, 0.1667, 0.375], ["C", 0.3333, 0.5, 0.375], ["C", 0.5, 0.8333, 0.375], ["C", 0.5, 0.3333, 0.375], ["C", 0.6667, 0.6667, 0.375], ["C", 0.8333, 0.0, 0.375], ["C", 0.6667, 0.1667, 0.375], ["C", 0.8333, 0.5, 0.375], ["C", 0.0, 0.8333, 0.375], ["C", 0.0, 0.3333, 0.375], ["H", 0.1667, 0.6667, 0.3509], ["H", 0.3333, 0.0, 0.3509], ["H", 0.1667, 0.1667, 0.3509], ["H", 0.3333, 0.5, 0.3509], ["H", 0.5, 0.8333, 0.3509], ["H", 0.5, 0.3333, 0.3509], ["H", 0.6667, 0.6667, 0.3509], ["H", 0.8333, 0.0, 0.3509], ["H", 0.6667, 0.1667, 0.3509], ["H", 0.8333, 0.5, 0.3509], ["H", 0.0, 0.8333, 0.3509], ["H", 0.0, 0.3333, 0.3509], ["Si", 0.0013, 0.5035, 0.0005], ["Si", 0.1718, 0.8387, 0.0004], ["Si", 0.0011, 0.0033, 0.9998], ["Si", 0.1635, 0.3322, 0.0009], ["Si", 0.3324, 0.6629, 0.0001], ["Si", 0.3306, 0.164, 0.999], ["Si", 0.5017, 0.4973, 1.0], ["Si", 0.6616, 0.829, 0.9997], ["Si", 0.5, 0.9958, 0.9993], ["Si", 0.6681, 0.3326, 0.0003], ["Si", 0.8374, 0.667, 0.0003], ["Si", 0.8308, 0.1679, 0.0006], ["C", 0.1684, 0.6686, 0.014], ["C", 0.3364, 0.0015, 0.0142], ["C", 0.1663, 0.1675, 0.0146], ["C", 0.3345, 0.4972, 0.014], ["C", 0.4977, 0.8293, 0.0146], ["C", 0.5001, 0.3315, 0.0133], ["C", 0.6685, 0.6655, 0.0135], ["C", 0.8307, 0.9988, 0.0131], ["C", 0.6651, 0.1658, 0.0142], ["C", 0.834, 0.5002, 0.0146], ["C", 0.0012, 0.8351, 0.0137], ["C", 0.9981, 0.3348, 0.0146], ["Si", 0.1673, 0.6673, 0.0565], ["Si", 0.334, 0.0003, 0.0563], ["Si", 0.1667, 0.1668, 0.0565], ["Si", 0.3339, 0.4994, 0.0565], ["Si", 0.4993, 0.8326, 0.0565], ["Si", 0.4997, 0.3328, 0.0561], ["Si", 0.667, 0.6665, 0.0563], ["Si", 0.8327, 0.9997, 0.0561], ["Si", 0.6662, 0.1665, 0.0565], ["Si", 0.8335, 0.5, 0.0567], ["Si", 0.0002, 0.8338, 0.0563], ["Si", 0.9994, 0.3336, 0.0567], ["C", 0.1667, 0.5, 0.0705], ["C", 0.3333, 0.8333, 0.0705], ["C", 0.1667, 1.0, 0.0705], ["C", 0.3333, 0.3333, 0.0705], ["C", 0.5, 0.6667, 0.0705], ["C", 0.5, 0.1667, 0.0705], ["C", 0.6667, 0.5, 0.0705], ["C", 0.8333, 0.8333, 0.0705], ["C", 0.6667, 1.0, 0.0705], ["C", 0.8333, 0.3333, 0.0705], ["C", 0.0, 0.6667, 0.0705], ["C", 0.0, 0.1667, 0.0705], ["Si", 0.1667, 0.5, 0.1131], ["Si", 0.3333, 0.8333, 0.1131], ["Si", 0.1667, 1.0, 0.1131], ["Si", 0.3333, 0.3333, 0.1131], ["Si", 0.5, 0.6667, 0.1131], ["Si", 0.5, 0.1667, 0.1131], ["Si", 0.6667, 0.5, 0.1131], ["Si", 0.8333, 0.8333, 0.1131], ["Si", 0.6667, 1.0, 0.1131], ["Si", 0.8333, 0.3333, 0.1131], ["Si", 0.0, 0.6667, 0.1131], ["Si", 0.0, 0.1667, 0.1131], ["C", 0.1667, 0.6667, 0.1272], ["C", 0.3333, 0.0, 0.1272], ["C", 0.1667, 0.1667, 0.1272], ["C", 0.3333, 0.5, 0.1272], ["C", 0.5, 0.8333, 0.1272], ["C", 0.5, 0.3333, 0.1272], ["C", 0.6667, 0.6667, 0.1272], ["C", 0.8333, 0.0, 0.1272], ["C", 0.6667, 0.1667, 0.1272], ["C", 0.8333, 0.5, 0.1272], ["C", 0.0, 0.8333, 0.1272], ["C", 0.0, 0.3333, 0.1272], ["Si", 0.1667, 0.6667, 0.1696], ["Si", 0.3333, 0.0, 0.1696], ["Si", 0.1667, 0.1667, 0.1696], ["Si", 0.3333, 0.5, 0.1696], ["Si", 0.5, 0.8333, 0.1696], ["Si", 0.5, 0.3333, 0.1696], ["Si", 0.6667, 0.6667, 0.1696], ["Si", 0.8333, 0.0, 0.1696], ["Si", 0.6667, 0.1667, 0.1696], ["Si", 0.8333, 0.5, 0.1696], ["Si", 0.0, 0.8333, 0.1696], ["Si", 0.0, 0.3333, 0.1696], ["C", 1.0, 0.5, 0.1836], ["C", 0.1667, 0.8333, 0.1836], ["C", 0.0, 0.0, 0.1836], ["C", 0.1667, 0.3333, 0.1836], ["C", 0.3333, 0.6667, 0.1836], ["C", 0.3333, 0.1667, 0.1836], ["C", 0.5, 0.5, 0.1836], ["C", 0.6667, 0.8333, 0.1836], ["C", 0.5, 1.0, 0.1836], ["C", 0.6667, 0.3333, 0.1836], ["C", 0.8333, 0.6667, 0.1836], ["C", 0.8333, 0.1667, 0.1836], ["Si", 1.0, 0.5, 0.2261], ["Si", 0.1667, 0.8333, 0.2261], ["Si", 0.0, 0.0, 0.2261], ["Si", 0.1667, 0.3333, 0.2261], ["Si", 0.3333, 0.6667, 0.2261], ["Si", 0.3333, 0.1667, 0.2261], ["Si", 0.5, 0.5, 0.2261], ["Si", 0.6667, 0.8333, 0.2261], ["Si", 0.5, 1.0, 0.2261], ["Si", 0.6667, 0.3333, 0.2261], ["Si", 0.8333, 0.6667, 0.2261], ["Si", 0.8333, 0.1667, 0.2261], ["C", 0.1667, 0.6667, 0.2403], ["C", 0.3333, 0.0, 0.2403], ["C", 0.1667, 0.1667, 0.2403], ["C", 0.3333, 0.5, 0.2403], ["C", 0.5, 0.8333, 0.2403], ["C", 0.5, 0.3333, 0.2403], ["C", 0.6667, 0.6667, 0.2403], ["C", 0.8333, 0.0, 0.2403], ["C", 0.6667, 0.1667, 0.2403], ["C", 0.8333, 0.5, 0.2403], ["C", 0.0, 0.8333, 0.2403], ["C", 0.0, 0.3333, 0.2403], ["H", 0.1667, 0.6667, 0.2643], ["H", 0.3333, 0.0, 0.2643], ["H", 0.1667, 0.1667, 0.2643], ["H", 0.3333, 0.5, 0.2643], ["H", 0.5, 0.8333, 0.2643], ["H", 0.5, 0.3333, 0.2643], ["H", 0.6667, 0.6667, 0.2643], ["H", 0.8333, 0.0, 0.2643], ["H", 0.6667, 0.1667, 0.2643], ["H", 0.8333, 0.5, 0.2643], ["H", 0.0, 0.8333, 0.2643], ["H", 0.0, 0.3333, 0.2643], ["O", 0.2231, 0.0331, 0.8148], ["Ga", 0.187, 0.2011, 0.6787], ["Ga", 0.3079, 0.5052, 0.8429], ["Ti", 0.1493, 0.4772, 0.936], ["Ga", 0.6674, 0.5273, 0.6686], ["O", 0.4935, 0.9862, 0.6517], ["O", 0.3479, 0.9962, 0.7565], ["O", 0.6412, 0.1223, 0.9148], ["O", 0.183, 0.4124, 0.8103], ["O", 0.2033, 0.3277, 0.8616], ["O", 0.1596, 0.3316, 0.6527], ["Ga", 0.6635, 0.403, 0.8739], ["O", 0.9767, 0.074, 0.8227], ["O", 0.0193, 0.8507, 0.9176], ["Ti", 0.4465, 0.8176, 0.842], ["Ga", 0.8452, 0.8486, 0.9103], ["Ga", 0.8373, 0.2249, 0.7407], ["O", 0.8639, 0.8898, 0.7114], ["O", 0.6418, 0.4638, 0.7071], ["Ti", 0.785, 0.619, 0.8096], ["O", 0.4018, 0.9142, 0.874], ["O", 0.6394, 0.8118, 0.9632], ["O", 0.5052, 0.5064, 0.6508], ["O", 0.3098, 0.4908, 0.9158], ["O", 0.1197, 0.5251, 0.7022], ["Ga", 0.1829, 0.669, 0.6729], ["O", 0.0212, 0.5033, 0.6514], ["O", 0.1402, 0.3342, 0.9644], ["O", 0.4933, 0.7892, 0.9139], ["O", 0.1727, 0.0595, 0.7087], ["O", 0.344, 0.6834, 0.6514], ["Ti", 0.041, 0.5588, 0.7363], ["O", 0.9951, 0.9144, 0.762], ["Ga", 0.0392, 0.2637, 0.8346], ["O", 0.7554, 0.437, 0.9113], ["O", 0.4984, 0.4252, 0.881], ["O", 0.3238, 0.6358, 0.9635], ["O", 0.3701, 0.8429, 0.8105], ["O", 0.3547, 0.5104, 0.7534], ["O", 0.6694, 0.6565, 0.9152], ["Ga", 0.8394, 0.9976, 0.6767], ["O", 0.5179, 0.5042, 0.9621], ["Ti", 0.5878, 0.2965, 0.7777], ["Ga", 0.7992, 0.9211, 0.8345], ["Ga", 0.7841, 0.2931, 0.933], ["O", 0.5246, 0.8582, 0.7529], ["O", 0.2757, 0.6487, 0.8593], ["O", 0.8266, 0.1721, 0.9635], ["Ga", 0.4816, 0.0953, 0.8925], ["O", 0.7706, 0.7765, 0.8091], ["O", 0.846, 0.6571, 0.9625], ["Ti", 0.3645, 0.8468, 0.741], ["Ga", 0.3002, 0.2964, 0.8943], ["O", 0.8343, 0.06, 0.7513], ["O", 0.9562, 0.657, 0.7198], ["Ga", 0.9923, 0.3355, 0.677], ["O", 0.6687, 0.3489, 0.6543], ["O", 0.7606, 0.5746, 0.8534], ["O", 0.5076, 0.985, 0.9636], ["O", 0.438, 0.287, 0.7591], ["Ga", 0.0108, 0.0603, 0.7322], ["Ti", 0.8718, 0.7376, 0.7429], ["Ga", 0.9788, 0.1585, 0.9381], ["Ga", 0.181, 0.3835, 0.7687], ["O", 0.6512, 0.9672, 0.8375], ["O", 0.4916, 0.6649, 0.7015], ["O", 0.6691, 0.9645, 0.6988], ["O", 0.1822, 0.8312, 0.6533], ["O", 0.011, 0.1855, 0.6992], ["O", 0.674, 0.8456, 0.6505], ["O", 0.6807, 0.3466, 0.9632], ["Ga", 0.5144, 0.8194, 0.6763], ["O", 0.7818, 0.8297, 0.8705], ["O", 0.3116, 0.1428, 0.6529], ["O", 0.3431, 0.3392, 0.7051], ["O", 0.6284, 0.447, 0.8023], ["O", 0.1337, 0.1919, 0.764], ["O", 0.5546, 0.1448, 0.8041], ["Ga", 0.3541, 0.9997, 0.7978], ["O", 0.1455, 0.6465, 0.9171], ["O", 0.3355, 0.8351, 0.6981], ["O", 0.1296, 0.1668, 0.9149], ["O", 0.8363, 0.3082, 0.703], ["Ga", 0.1802, 0.0403, 0.9349], ["O", 0.9747, 0.3303, 0.9199], ["Ga", 0.6592, 0.299, 0.6987], ["O", 0.3384, 0.1318, 0.9031], ["Ga", 0.3155, 0.7396, 0.8968], ["O", 0.0003, 0.0181, 0.653], ["O", 0.8796, 0.2797, 0.8373], ["O", 0.6003, 0.2193, 0.8619], ["Ga", 0.3482, 0.1814, 0.7262], ["O", 0.199, 0.6864, 0.7551], ["Ga", 0.6818, 0.5115, 0.9408], ["Ga", 0.6296, 0.961, 0.9365], ["O", 0.8508, 0.1709, 0.6521], ["O", 0.8313, 0.6692, 0.6519], ["Ga", 0.0329, 0.7042, 0.9406], ["O", 0.1723, 0.8508, 0.9637], ["O", 0.8149, 0.9974, 0.9208], ["O", 0.4731, 0.1416, 0.7028], ["O", 0.8934, 0.6342, 0.777], ["Ga", 0.4835, 0.6412, 0.9389], ["Ga", 0.627, 0.6337, 0.8709], ["Ga", 0.0898, 0.046, 0.7928], ["O", 0.5014, 0.6535, 0.8435], ["Ga", 0.3508, 0.0027, 0.6739], ["O", 0.0098, 0.3839, 0.7564], ["Ga", 0.6895, 0.8747, 0.7342], ["Ga", 0.6894, 0.1586, 0.8334], ["O", 0.7073, 0.2869, 0.7507], ["Ti", 0.4747, 0.5221, 0.7241], ["O", 0.677, 0.6855, 0.7451], ["O", 0.3194, 0.1573, 0.9631], ["O", 0.0089, 0.5204, 0.9633], ["O", 0.0096, 0.02, 0.9633]]}, "structure_after_r2scan": {"lattice_angstrom": [[9.228, 5.328, 0.0], [-9.228, 5.328, 0.0], [0.0, 0.0, 44.544]], "sites_fractional": [["Si", 0.0018, 0.4997, 0.614], ["Si", 0.1682, 0.8331, 0.6152], ["Si", 0.0007, 0.0028, 0.6161], ["Si", 0.1666, 0.334, 0.6153], ["Si", 0.337, 0.6683, 0.6139], ["Si", 0.3311, 0.1641, 0.6154], ["Si", 0.5004, 0.501, 0.6147], ["Si", 0.6698, 0.8339, 0.6138], ["Si", 0.5016, 0.9981, 0.6145], ["Si", 0.6675, 0.3336, 0.617], ["Si", 0.8348, 0.6683, 0.6155], ["Si", 0.836, 0.1665, 0.6152], ["C", 0.1682, 0.6674, 0.6008], ["C", 0.3345, 0.9997, 0.6012], ["C", 0.1676, 0.1678, 0.6014], ["C", 0.3331, 0.4999, 0.6012], ["C", 0.5026, 0.8336, 0.6002], ["C", 0.4998, 0.3313, 0.602], ["C", 0.6683, 0.6669, 0.6004], ["C", 0.8354, 0.0008, 0.6006], ["C", 0.6681, 0.1675, 0.6023], ["C", 0.834, 0.4997, 0.6017], ["C", 0.0024, 0.8356, 0.6023], ["C", 0.0007, 0.3332, 0.6007], ["Si", 0.1668, 0.6669, 0.5585], ["Si", 0.3334, 1.0, 0.5588], ["Si", 0.1668, 0.1669, 0.5589], ["Si", 0.3331, 0.4997, 0.5587], ["Si", 0.5005, 0.8333, 0.5583], ["Si", 0.5, 0.3326, 0.5592], ["Si", 0.667, 0.6667, 0.5586], ["Si", 0.8339, 0.0002, 0.5586], ["Si", 0.667, 0.1672, 0.5592], ["Si", 0.8329, 0.4995, 0.5591], ["Si", 0.0003, 0.8338, 0.5592], ["Si", 1.0, 0.333, 0.5586], ["C", 0.1667, 0.5, 0.5447], ["C", 0.3333, 0.8333, 0.5447], ["C", 0.1667, 1.0, 0.5447], ["C", 0.3333, 0.3333, 0.5447], ["C", 0.5, 0.6667, 0.5447], ["C", 0.5, 0.1667, 0.5447], ["C", 0.6667, 0.5, 0.5447], ["C", 0.8333, 0.8333, 0.5447], ["C", 0.6667, 1.0, 0.5447], ["C", 0.8333, 0.3333, 0.5447], ["C", 0.0, 0.6667, 0.5447], ["C", 0.0, 0.1667, 0.5447], ["Si", 0.1667, 0.5, 0.5022], ["Si", 0.3333, 0.8333, 0.5022], ["Si", 0.1667, 1.0, 0.5022], ["Si", 0.3333, 0.3333, 0.5022], ["Si", 0.5, 0.6667, 0.5022], ["Si", 0.5, 0.1667, 0.5022], ["Si", 0.6667, 0.5, 0.5022], ["Si", 0.8333, 0.8333, 0.5022], ["Si", 0.6667, 1.0, 0.5022], ["Si", 0.8333, 0.3333, 0.5022], ["Si", 0.0, 0.6667, 0.5022], ["Si", 0.0, 0.1667, 0.5022], ["C", 0.1667, 0.6667, 0.488], ["C", 0.3333, 0.0, 0.488], ["C", 0.1667, 0.1667, 0.488], ["C", 0.3333, 0.5, 0.488], ["C", 0.5, 0.8333, 0.488], ["C", 0.5, 0.3333, 0.488], ["C", 0.6667, 0.6667, 0.488], ["C", 0.8333, 0.0, 0.488], ["C", 0.6667, 0.1667, 0.488], ["C", 0.8333, 0.5, 0.488], ["C", 0.0, 0.8333, 0.488], ["C", 0.0, 0.3333, 0.488], ["Si", 0.1667, 0.6667, 0.4456], ["Si", 0.3333, 0.0, 0.4456], ["Si", 0.1667, 0.1667, 0.4456], ["Si", 0.3333, 0.5, 0.4456], ["Si", 0.5, 0.8333, 0.4456], ["Si", 0.5, 0.3333, 0.4456], ["Si", 0.6667, 0.6667, 0.4456], ["Si", 0.8333, 0.0, 0.4456], ["Si", 0.6667, 0.1667, 0.4456], ["Si", 0.8333, 0.5, 0.4456], ["Si", 0.0, 0.8333, 0.4456], ["Si", 0.0, 0.3333, 0.4456], ["C", 1.0, 0.5, 0.4316], ["C", 0.1667, 0.8333, 0.4316], ["C", 0.0, 0.0, 0.4316], ["C", 0.1667, 0.3333, 0.4316], ["C", 0.3333, 0.6667, 0.4316], ["C", 0.3333, 0.1667, 0.4316], ["C", 0.5, 0.5, 0.4316], ["C", 0.6667, 0.8333, 0.4316], ["C", 0.5, 1.0, 0.4316], ["C", 0.6667, 0.3333, 0.4316], ["C", 0.8333, 0.6667, 0.4316], ["C", 0.8333, 0.1667, 0.4316], ["Si", 1.0, 0.5, 0.3891], ["Si", 0.1667, 0.8333, 0.3891], ["Si", 0.0, 0.0, 0.3891], ["Si", 0.1667, 0.3333, 0.3891], ["Si", 0.3333, 0.6667, 0.3891], ["Si", 0.3333, 0.1667, 0.3891], ["Si", 0.5, 0.5, 0.3891], ["Si", 0.6667, 0.8333, 0.3891], ["Si", 0.5, 1.0, 0.3891], ["Si", 0.6667, 0.3333, 0.3891], ["Si", 0.8333, 0.6667, 0.3891], ["Si", 0.8333, 0.1667, 0.3891], ["C", 0.1667, 0.6667, 0.375], ["C", 0.3333, 0.0, 0.375], ["C", 0.1667, 0.1667, 0.375], ["C", 0.3333, 0.5, 0.375], ["C", 0.5, 0.8333, 0.375], ["C", 0.5, 0.3333, 0.375], ["C", 0.6667, 0.6667, 0.375], ["C", 0.8333, 0.0, 0.375], ["C", 0.6667, 0.1667, 0.375], ["C", 0.8333, 0.5, 0.375], ["C", 0.0, 0.8333, 0.375], ["C", 0.0, 0.3333, 0.375], ["H", 0.1667, 0.6667, 0.3509], ["H", 0.3333, 0.0, 0.3509], ["H", 0.1667, 0.1667, 0.3509], ["H", 0.3333, 0.5, 0.3509], ["H", 0.5, 0.8333, 0.3509], ["H", 0.5, 0.3333, 0.3509], ["H", 0.6667, 0.6667, 0.3509], ["H", 0.8333, 0.0, 0.3509], ["H", 0.6667, 0.1667, 0.3509], ["H", 0.8333, 0.5, 0.3509], ["H", 0.0, 0.8333, 0.3509], ["H", 0.0, 0.3333, 0.3509], ["Si", 0.9994, 0.5031, 0.0008], ["Si", 0.1698, 0.8383, 0.0003], ["Si", 0.9989, 0.0026, 0.9999], ["Si", 0.1611, 0.3313, 0.001], ["Si", 0.3301, 0.6626, 0.0002], ["Si", 0.3287, 0.1637, 0.9989], ["Si", 0.4997, 0.497, 0.0001], ["Si", 0.6597, 0.8287, 0.9998], ["Si", 0.498, 0.9956, 0.9992], ["Si", 0.6661, 0.3321, 0.0005], ["Si", 0.8354, 0.6664, 0.0004], ["Si", 0.8287, 0.1672, 0.0008], ["C", 0.1667, 0.6685, 0.014], ["C", 0.3346, 0.0012, 0.014], ["C", 0.1646, 0.167, 0.0145], ["C", 0.3325, 0.4967, 0.0138], ["C", 0.496, 0.8291, 0.0146], ["C", 0.4983, 0.3311, 0.0132], ["C", 0.6669, 0.6652, 0.0134], ["C", 0.829, 0.9983, 0.0132], ["C", 0.6632, 0.1653, 0.0142], ["C", 0.8322, 0.4997, 0.0146], ["C", 0.9996, 0.8347, 0.0136], ["C", 0.9964, 0.3342, 0.0146], ["Si", 0.1671, 0.6674, 0.0565], ["Si", 0.3338, 0.0002, 0.0562], ["Si", 0.1664, 0.1668, 0.0565], ["Si", 0.3335, 0.4991, 0.0564], ["Si", 0.4989, 0.8325, 0.0565], ["Si", 0.4993, 0.3326, 0.0562], ["Si", 0.6668, 0.6665, 0.0563], ["Si", 0.8323, 0.9995, 0.0561], ["Si", 0.6658, 0.1664, 0.0565], ["Si", 0.8332, 0.4998, 0.0568], ["Si", 0.9999, 0.8337, 0.0563], ["Si", 0.9991, 0.3335, 0.0568], ["C", 0.1667, 0.5, 0.0705], ["C", 0.3333, 0.8333, 0.0705], ["C", 0.1667, 1.0, 0.0705], ["C", 0.3333, 0.3333, 0.0705], ["C", 0.5, 0.6667, 0.0705], ["C", 0.5, 0.1667, 0.0705], ["C", 0.6667, 0.5, 0.0705], ["C", 0.8333, 0.8333, 0.0705], ["C", 0.6667, 1.0, 0.0705], ["C", 0.8333, 0.3333, 0.0705], ["C", 0.0, 0.6667, 0.0705], ["C", 0.0, 0.1667, 0.0705], ["Si", 0.1667, 0.5, 0.1131], ["Si", 0.3333, 0.8333, 0.1131], ["Si", 0.1667, 1.0, 0.1131], ["Si", 0.3333, 0.3333, 0.1131], ["Si", 0.5, 0.6667, 0.1131], ["Si", 0.5, 0.1667, 0.1131], ["Si", 0.6667, 0.5, 0.1131], ["Si", 0.8333, 0.8333, 0.1131], ["Si", 0.6667, 1.0, 0.1131], ["Si", 0.8333, 0.3333, 0.1131], ["Si", 0.0, 0.6667, 0.1131], ["Si", 0.0, 0.1667, 0.1131], ["C", 0.1667, 0.6667, 0.1272], ["C", 0.3333, 0.0, 0.1272], ["C", 0.1667, 0.1667, 0.1272], ["C", 0.3333, 0.5, 0.1272], ["C", 0.5, 0.8333, 0.1272], ["C", 0.5, 0.3333, 0.1272], ["C", 0.6667, 0.6667, 0.1272], ["C", 0.8333, 0.0, 0.1272], ["C", 0.6667, 0.1667, 0.1272], ["C", 0.8333, 0.5, 0.1272], ["C", 0.0, 0.8333, 0.1272], ["C", 0.0, 0.3333, 0.1272], ["Si", 0.1667, 0.6667, 0.1696], ["Si", 0.3333, 0.0, 0.1696], ["Si", 0.1667, 0.1667, 0.1696], ["Si", 0.3333, 0.5, 0.1696], ["Si", 0.5, 0.8333, 0.1696], ["Si", 0.5, 0.3333, 0.1696], ["Si", 0.6667, 0.6667, 0.1696], ["Si", 0.8333, 0.0, 0.1696], ["Si", 0.6667, 0.1667, 0.1696], ["Si", 0.8333, 0.5, 0.1696], ["Si", 0.0, 0.8333, 0.1696], ["Si", 0.0, 0.3333, 0.1696], ["C", 1.0, 0.5, 0.1836], ["C", 0.1667, 0.8333, 0.1836], ["C", 0.0, 0.0, 0.1836], ["C", 0.1667, 0.3333, 0.1836], ["C", 0.3333, 0.6667, 0.1836], ["C", 0.3333, 0.1667, 0.1836], ["C", 0.5, 0.5, 0.1836], ["C", 0.6667, 0.8333, 0.1836], ["C", 0.5, 1.0, 0.1836], ["C", 0.6667, 0.3333, 0.1836], ["C", 0.8333, 0.6667, 0.1836], ["C", 0.8333, 0.1667, 0.1836], ["Si", 1.0, 0.5, 0.2261], ["Si", 0.1667, 0.8333, 0.2261], ["Si", 0.0, 0.0, 0.2261], ["Si", 0.1667, 0.3333, 0.2261], ["Si", 0.3333, 0.6667, 0.2261], ["Si", 0.3333, 0.1667, 0.2261], ["Si", 0.5, 0.5, 0.2261], ["Si", 0.6667, 0.8333, 0.2261], ["Si", 0.5, 1.0, 0.2261], ["Si", 0.6667, 0.3333, 0.2261], ["Si", 0.8333, 0.6667, 0.2261], ["Si", 0.8333, 0.1667, 0.2261], ["C", 0.1667, 0.6667, 0.2403], ["C", 0.3333, 0.0, 0.2403], ["C", 0.1667, 0.1667, 0.2403], ["C", 0.3333, 0.5, 0.2403], ["C", 0.5, 0.8333, 0.2403], ["C", 0.5, 0.3333, 0.2403], ["C", 0.6667, 0.6667, 0.2403], ["C", 0.8333, 0.0, 0.2403], ["C", 0.6667, 0.1667, 0.2403], ["C", 0.8333, 0.5, 0.2403], ["C", 0.0, 0.8333, 0.2403], ["C", 0.0, 0.3333, 0.2403], ["H", 0.1667, 0.6667, 0.2643], ["H", 0.3333, 0.0, 0.2643], ["H", 0.1667, 0.1667, 0.2643], ["H", 0.3333, 0.5, 0.2643], ["H", 0.5, 0.8333, 0.2643], ["H", 0.5, 0.3333, 0.2643], ["H", 0.6667, 0.6667, 0.2643], ["H", 0.8333, 0.0, 0.2643], ["H", 0.6667, 0.1667, 0.2643], ["H", 0.8333, 0.5, 0.2643], ["H", 0.0, 0.8333, 0.2643], ["H", 0.0, 0.3333, 0.2643], ["O", 0.2207, 0.0335, 0.8141], ["Ga", 0.1795, 0.1933, 0.6776], ["Ga", 0.2996, 0.5059, 0.8435], ["Ti", 0.143, 0.4759, 0.9366], ["Ga", 0.666, 0.5238, 0.6682], ["O", 0.4934, 0.985, 0.6514], ["O", 0.3435, 0.9861, 0.7564], ["O", 0.6368, 0.1221, 0.9147], ["O", 0.1782, 0.4123, 0.8104], ["O", 0.1946, 0.3288, 0.8623], ["O", 0.1575, 0.3293, 0.6525], ["Ga", 0.6519, 0.4019, 0.8747], ["O", 0.9718, 0.0727, 0.8229], ["O", 0.0148, 0.8496, 0.9175], ["Ti", 0.4418, 0.819, 0.8431], ["Ga", 0.8419, 0.8486, 0.9104], ["Ga", 0.8338, 0.2233, 0.7404], ["O", 0.8593, 0.8889, 0.7112], ["O", 0.6356, 0.4605, 0.7069], ["Ti", 0.7623, 0.6183, 0.8102], ["O", 0.3969, 0.9152, 0.8749], ["O", 0.6358, 0.8112, 0.9631], ["O", 0.5046, 0.5052, 0.6508], ["O", 0.3042, 0.4886, 0.9162], ["O", 0.1231, 0.5231, 0.7012], ["Ga", 0.1831, 0.6674, 0.672], ["O", 0.0208, 0.502, 0.651], ["O", 0.1352, 0.3318, 0.9643], ["O", 0.4883, 0.787, 0.9139], ["O", 0.1679, 0.0573, 0.7087], ["O", 0.3439, 0.6818, 0.651], ["Ti", 0.0421, 0.5512, 0.735], ["O", 0.9907, 0.9123, 0.7622], ["Ga", 0.034, 0.2628, 0.8348], ["O", 0.7486, 0.4359, 0.9113], ["O", 0.489, 0.4253, 0.8818], ["O", 0.3195, 0.6351, 0.9636], ["O", 0.3663, 0.8428, 0.8112], ["O", 0.3525, 0.5047, 0.7528], ["O", 0.667, 0.6573, 0.9155], ["Ga", 0.8366, 0.9963, 0.6765], ["O", 0.5143, 0.5035, 0.962], ["Ti", 0.5831, 0.296, 0.7773], ["Ga", 0.7928, 0.9224, 0.835], ["Ga", 0.7784, 0.292, 0.9334], ["O", 0.522, 0.8524, 0.7531], ["O", 0.269, 0.6496, 0.8599], ["O", 0.822, 0.1698, 0.9636], ["Ga", 0.4755, 0.0963, 0.8933], ["O", 0.7515, 0.7782, 0.8085], ["O", 0.8433, 0.6564, 0.9625], ["Ti", 0.3624, 0.8406, 0.7406], ["Ga", 0.2918, 0.2996, 0.8954], ["O", 0.8303, 0.0586, 0.7509], ["O", 0.9465, 0.6449, 0.722], ["Ga", 0.9914, 0.3333, 0.6761], ["O", 0.6683, 0.3473, 0.6543], ["O", 0.744, 0.5703, 0.8529], ["O", 0.504, 0.9844, 0.9634], ["O", 0.4279, 0.2731, 0.7592], ["Ga", 0.0066, 0.0574, 0.7321], ["Ti", 0.8662, 0.7317, 0.7446], ["Ga", 0.9723, 0.1565, 0.9388], ["Ga", 0.1798, 0.3819, 0.7691], ["O", 0.6451, 0.9688, 0.8387], ["O", 0.4892, 0.6649, 0.701], ["O", 0.6653, 0.9646, 0.6987], ["O", 0.1818, 0.8295, 0.6529], ["O", 0.0074, 0.1828, 0.6989], ["O", 0.6736, 0.8455, 0.6506], ["O", 0.6777, 0.3457, 0.9632], ["Ga", 0.5131, 0.8204, 0.6755], ["O", 0.778, 0.8292, 0.8705], ["O", 0.3084, 0.1391, 0.6526], ["O", 0.3396, 0.3366, 0.7039], ["O", 0.6092, 0.446, 0.8008], ["O", 0.1278, 0.1897, 0.7642], ["O", 0.552, 0.1456, 0.8038], ["Ga", 0.351, 0.9982, 0.7975], ["O", 0.14, 0.6456, 0.9173], ["O", 0.3342, 0.8325, 0.6976], ["O", 0.1223, 0.1655, 0.9152], ["O", 0.8392, 0.3122, 0.7029], ["Ga", 0.1754, 0.0411, 0.9355], ["O", 0.9689, 0.3304, 0.9203], ["Ga", 0.6588, 0.2983, 0.6993], ["O", 0.3323, 0.1331, 0.9033], ["Ga", 0.31, 0.7402, 0.8974], ["O", 1.0, 0.0184, 0.6529], ["O", 0.8738, 0.2787, 0.8362], ["O", 0.5915, 0.2194, 0.862], ["Ga", 0.3461, 0.1819, 0.7246], ["O", 0.1977, 0.6784, 0.7544], ["Ga", 0.6783, 0.5113, 0.9414], ["Ga", 0.6253, 0.9597, 0.9366], ["O", 0.8487, 0.1693, 0.652], ["O", 0.8301, 0.6667, 0.652], ["Ga", 0.0288, 0.7044, 0.9409], ["O", 0.1699, 0.8499, 0.9635], ["O", 0.81, 0.9968, 0.9205], ["O", 0.4711, 0.1402, 0.7022], ["O", 0.8806, 0.6357, 0.7798], ["Ga", 0.4787, 0.6409, 0.9397], ["Ga", 0.6184, 0.6349, 0.872], ["Ga", 0.0849, 0.0445, 0.793], ["O", 0.4936, 0.6532, 0.8444], ["Ga", 0.3507, 0.0004, 0.6734], ["O", 0.0074, 0.3799, 0.7561], ["Ga", 0.6864, 0.8726, 0.7337], ["Ga", 0.6828, 0.1595, 0.8342], ["O", 0.7, 0.2836, 0.7492], ["Ti", 0.4717, 0.5198, 0.7229], ["O", 0.6726, 0.6813, 0.7446], ["O", 0.3168, 0.1583, 0.963], ["O", 0.0063, 0.5193, 0.9636], ["O", 0.0056, 0.0186, 0.9633]]}, "definitions": "The barrier for holes is the channel's valence edge less the insulator's, and that for electrons is the insulator's conduction edge less the channel's. By our own rule, the glass's valence edge passes over one filled level for every 20 anions, which in oxides usually puts it 0.2 to 0.7 eV under the highest, and with nitrogen can put it further. Its conduction edge passes over up to as many empty levels that are spread over fewer than ten atoms.", "run_times": ["r²SCAN and HSE06 on the channel's crystal (8 atoms): 8 s on 16 vCPUs (Intel Xeon).", "melt, quench and vibrations of the glass with PET-MAD, 6 runs (117 atoms): 940 to 2,335 s each on 4 vCPUs (AMD EPYC, Intel Xeon).", "r²SCAN relaxation of the glass in the DFT code, 6 runs (117 atoms): 275 to 607 s each on 16 vCPUs (Intel Xeon).", "levels of the glass in the DFT code, once with HSE06 and twice with dielectric-dependent PBE0, 6 runs (117 atoms): 354 to 518 s each on 16 vCPUs (AMD EPYC, Intel Xeon).", "melt and quench of the insulator on the channel with PET-MAD, 10 runs (284 atoms): 1,188 to 1,996 s each on 16 vCPUs (AMD EPYC).", "r²SCAN relaxation of the stack in the DFT code, 10 runs (380 atoms): 210 to 514 s each on 16 vCPUs (Intel Xeon)."]}